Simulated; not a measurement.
{"material": "amorphous Nd₀.₆Ta₀.₄O₁.₁₆N₀.₅ on GaN", "family": "amorphous insulators on GaN and silicon carbide", "design": {"channel": "GaN", "host": "Nd", "guest": "Ta", "share": 0.4, "nitrogen": 0.3}, "what": "one periodic stack of amorphous Nd₀.₆Ta₀.₄O₁.₁₆N₀.₅ and GaN(0001), with two interfaces", "formula": "Ga120Nd24Ta16H18N142O52", "method": "Quenched from the melt with the learned potential PET-MAD, and partly relaxed in r²SCAN (our DFT code) with the channel's inner planes held. The barriers use this stack's line-up, HSE06 edges for the channel, and dielectric-dependent PBE0 edges for the vibrating glass. The channel is two mirrored halves, whose backs are capped with hydrogen and face each other across a gap.", "check_against_measurements": {"summary": "Barriers for holes were compared with 18 photoemission values from three groups, mostly of simple oxides on GaN. A change of insulator within one group's values was 0.63 eV off, against 1.03 eV for predicting no change, but among the metal oxides alone it was hardly better than predicting no change. Barriers for electrons failed the same check (1.6 eV off, no better than no change), and oxynitrides, the interface's own dipole and the other properties are unchecked.", "properties": {"barrier for holes": {"bar": "missed, with an error in a change of 0.63 eV, where 0.5 was allowed and predicting no change gives 1.03", "least_change_taken_as_resolved": "0.65 eV"}}, "failed": {"barrier for electrons": "an error in a change of 1.63 eV, against a bar of 0.50 and 1.60 for predicting no change"}}, "known_limit": "Against 12 measured cases on GaN and SiC, ten of this method's conduction edges were within about 0.8 eV, as often high as low. MgO's was about 3 eV too low, and that of an oxide of Al and Ti 1.5 eV too high. So a change in the barrier for electrons between insulators was no better than predicting none. Where our DFT code holds a lanthanide's 4f shell in the core, it uses pslibrary's PAW files with an added f projector. That projector was set by agreement with VASP, so a repeat in VASP isn't wholly independent.", "caveats": ["The learned potential treated Nd as La. DFT has Nd with its 4f shell in the core, so the edges leave out any 4f levels.", "By our own rule, a cell is partly crystallised if its cations' strongest Bragg peak is over half a perfect crystal's. Glassy ones have 0.15 to 0.4 of it, and some lie between.", "The hybrid's gaps of these glasses can miss those of real films by about 2 eV either way. Silica's is 9.9 eV against a measured 8.9 (Afanas'ev and Stesmans, 2000), and MgO's barriers on GaN are 2.3 eV for holes and 0.1 for electrons, against a measured 1.2 and 2.8 (Supardan and colleagues, 2019)."], "quench_ps": 14.1, "partly_crystallised": false, "strongest_bragg_peak_of_the_cations": 0.221, "barriers_ev": {"electrons": 0.915, "holes": 0.118}, "r2scan_gap_at_one_k_point_ev": 1.404, "largest_force_left_ev_angstrom": 0.797, "structure_from_learned_potential": {"lattice_angstrom": [[9.567, 5.524, 0.0], [-9.567, 5.524, 0.0], [0.0, 0.0, 48.642]], "sites_fractional": [["Ga", 0.9912, 0.4927, 0.5767], ["Ga", 0.1567, 0.8301, 0.5687], ["Ga", 0.0017, 0.0151, 0.5825], ["Ga", 0.1452, 0.3204, 0.5778], ["Ga", 0.3298, 0.6723, 0.5797], ["Ga", 0.3293, 0.1655, 0.5792], ["Ga", 0.4909, 0.499, 0.5775], ["Ga", 0.6699, 0.8354, 0.578], ["Ga", 0.5052, 0.9995, 0.5696], ["Ga", 0.6699, 0.3359, 0.5751], ["Ga", 0.8292, 0.6667, 0.5784], ["Ga", 0.859, 0.1719, 0.5761], ["N", 0.1615, 0.6643, 0.5644], ["N", 0.3334, 0.9979, 0.5651], ["N", 0.1697, 0.1658, 0.564], ["N", 0.3203, 0.4985, 0.566], ["N", 0.5002, 0.8306, 0.5635], ["N", 0.4971, 0.3299, 0.5641], ["N", 0.6601, 0.664, 0.5642], ["N", 0.8328, 0.9951, 0.5628], ["N", 0.6759, 0.1673, 0.5655], ["N", 0.8311, 0.5035, 0.5629], ["N", 0.9947, 0.8376, 0.5639], ["N", 0.0006, 0.3407, 0.5599], ["Ga", 0.1661, 0.6633, 0.5231], ["Ga", 0.3333, 0.002, 0.5221], ["Ga", 0.1658, 0.1658, 0.5242], ["Ga", 0.3306, 0.4988, 0.5248], ["Ga", 0.5007, 0.8301, 0.5229], ["Ga", 0.499, 0.3334, 0.5238], ["Ga", 0.6658, 0.6661, 0.5241], ["Ga", 0.8338, 0.9988, 0.5236], ["Ga", 0.6712, 0.1693, 0.523], ["Ga", 0.834, 0.5017, 0.5233], ["Ga", 0.9955, 0.8344, 0.5234], ["Ga", 0.0008, 0.3342, 0.5217], ["N", 0.0, 0.5, 0.5103], ["N", 0.1667, 0.8333, 0.5103], ["N", 0.0, 0.0, 0.5103], ["N", 0.1667, 0.3333, 0.5103], ["N", 0.3333, 0.6667, 0.5103], ["N", 0.3333, 0.1667, 0.5103], ["N", 0.5, 0.5, 0.5103], ["N", 0.6667, 0.8333, 0.5103], ["N", 0.5, 0.0, 0.5103], ["N", 0.6667, 0.3333, 0.5103], ["N", 0.8333, 0.6667, 0.5103], ["N", 0.8333, 0.1667, 0.5103], ["Ga", 0.0, 0.5, 0.47], ["Ga", 0.1667, 0.8333, 0.47], ["Ga", 0.0, 0.0, 0.47], ["Ga", 0.1667, 0.3333, 0.47], ["Ga", 0.3333, 0.6667, 0.47], ["Ga", 0.3333, 0.1667, 0.47], ["Ga", 0.5, 0.5, 0.47], ["Ga", 0.6667, 0.8333, 0.47], ["Ga", 0.5, 0.0, 0.47], ["Ga", 0.6667, 0.3333, 0.47], ["Ga", 0.8333, 0.6667, 0.47], ["Ga", 0.8333, 0.1667, 0.47], ["N", 0.1667, 0.6667, 0.4569], ["N", 0.3333, 1.0, 0.4569], ["N", 0.1667, 0.1667, 0.4569], ["N", 0.3333, 0.5, 0.4569], ["N", 0.5, 0.8333, 0.4569], ["N", 0.5, 0.3333, 0.4569], ["N", 0.6667, 0.6667, 0.4569], ["N", 0.8333, 1.0, 0.4569], ["N", 0.6667, 0.1667, 0.4569], ["N", 0.8333, 0.5, 0.4569], ["N", 0.0, 0.8333, 0.4569], ["N", 1.0, 0.3333, 0.4569], ["Ga", 0.1667, 0.6667, 0.4166], ["Ga", 0.3333, 1.0, 0.4166], ["Ga", 0.1667, 0.1667, 0.4166], ["Ga", 0.3333, 0.5, 0.4166], ["Ga", 0.5, 0.8333, 0.4166], ["Ga", 0.5, 0.3333, 0.4166], ["Ga", 0.6667, 0.6667, 0.4166], ["Ga", 0.8333, 1.0, 0.4166], ["Ga", 0.6667, 0.1667, 0.4166], ["Ga", 0.8333, 0.5, 0.4166], ["Ga", 0.0, 0.8333, 0.4166], ["Ga", 1.0, 0.3333, 0.4166], ["N", 0.0, 0.5, 0.4035], ["N", 0.1667, 0.8333, 0.4035], ["N", 0.0, 0.0, 0.4035], ["N", 0.1667, 0.3333, 0.4035], ["N", 0.3333, 0.6667, 0.4035], ["N", 0.3333, 0.1667, 0.4035], ["N", 0.5, 0.5, 0.4035], ["N", 0.6667, 0.8333, 0.4035], ["N", 0.5, 0.0, 0.4035], ["N", 0.6667, 0.3333, 0.4035], ["N", 0.8333, 0.6667, 0.4035], ["N", 0.8333, 0.1667, 0.4035], ["Ga", 0.0, 0.5, 0.3632], ["Ga", 0.1667, 0.8333, 0.3632], ["Ga", 0.0, 0.0, 0.3632], ["Ga", 0.1667, 0.3333, 0.3632], ["Ga", 0.3333, 0.6667, 0.3632], ["Ga", 0.3333, 0.1667, 0.3632], ["Ga", 0.5, 0.5, 0.3632], ["Ga", 0.6667, 0.8333, 0.3632], ["Ga", 0.5, 0.0, 0.3632], ["Ga", 0.6667, 0.3333, 0.3632], ["Ga", 0.8333, 0.6667, 0.3632], ["Ga", 0.8333, 0.1667, 0.3632], ["N", 0.1667, 0.6667, 0.3501], ["N", 0.3333, 1.0, 0.3501], ["N", 0.1667, 0.1667, 0.3501], ["N", 0.3333, 0.5, 0.3501], ["N", 0.5, 0.8333, 0.3501], ["N", 0.5, 0.3333, 0.3501], ["N", 0.6667, 0.6667, 0.3501], ["N", 0.8333, 1.0, 0.3501], ["N", 0.6667, 0.1667, 0.3501], ["N", 0.8333, 0.5, 0.3501], ["N", 0.0, 0.8333, 0.3501], ["N", 1.0, 0.3333, 0.3501], ["H", 0.3333, 1.0, 0.3291], ["H", 0.1667, 0.1667, 0.3291], ["H", 0.3333, 0.5, 0.3291], ["H", 0.5, 0.8333, 0.3291], ["H", 0.6667, 0.6667, 0.3291], ["H", 0.6667, 0.1667, 0.3291], ["H", 0.8333, 0.5, 0.3291], ["H", 0.0, 0.8333, 0.3291], ["H", 1.0, 0.3333, 0.3291], ["Ga", 0.0009, 0.5078, 0.9993], ["Ga", 0.1686, 0.848, 0.0008], ["Ga", 0.0148, 0.9972, 0.0011], ["Ga", 0.1642, 0.3408, 0.9969], ["Ga", 0.3429, 0.6677, 0.9985], ["Ga", 0.3102, 0.1466, 0.001], ["Ga", 0.4884, 0.4834, 0.9986], ["Ga", 0.6669, 0.8324, 0.0074], ["Ga", 0.5019, 0.0038, 0.999], ["Ga", 0.6659, 0.3269, 0.0028], ["Ga", 0.8293, 0.6637, 0.997], ["Ga", 0.8418, 0.1622, 0.0002], ["N", 0.1734, 0.6749, 0.0107], ["N", 0.3376, 0.9995, 0.0151], ["N", 0.1625, 0.1751, 0.0144], ["N", 0.3329, 0.4988, 0.013], ["N", 0.5029, 0.8381, 0.0141], ["N", 0.4907, 0.3181, 0.0122], ["N", 0.6598, 0.6585, 0.0112], ["N", 0.841, 0.9934, 0.014], ["N", 0.6725, 0.1628, 0.0132], ["N", 0.8301, 0.5006, 0.013], ["N", 0.9921, 0.8221, 0.0142], ["N", 0.9984, 0.3393, 0.0126], ["Ga", 0.168, 0.6679, 0.0524], ["Ga", 0.3343, 0.0001, 0.0544], ["Ga", 0.1665, 0.1691, 0.0539], ["Ga", 0.3326, 0.4992, 0.0528], ["Ga", 0.4982, 0.8339, 0.0542], ["Ga", 0.4981, 0.3309, 0.0532], ["Ga", 0.6661, 0.6634, 0.0534], ["Ga", 0.836, 0.0011, 0.0544], ["Ga", 0.6673, 0.1653, 0.0534], ["Ga", 0.8341, 0.5009, 0.0533], ["Ga", 0.9985, 0.8313, 0.054], ["Ga", 0.0008, 0.3346, 0.0528], ["N", 0.0, 0.5, 0.0666], ["N", 0.1667, 0.8333, 0.0666], ["N", 0.0, 0.0, 0.0666], ["N", 0.1667, 0.3333, 0.0666], ["N", 0.3333, 0.6667, 0.0666], ["N", 0.3333, 0.1667, 0.0666], ["N", 0.5, 0.5, 0.0666], ["N", 0.6667, 0.8333, 0.0666], ["N", 0.5, 0.0, 0.0666], ["N", 0.6667, 0.3333, 0.0666], ["N", 0.8333, 0.6667, 0.0666], ["N", 0.8333, 0.1667, 0.0666], ["Ga", 0.0, 0.5, 0.1068], ["Ga", 0.1667, 0.8333, 0.1068], ["Ga", 0.0, 0.0, 0.1068], ["Ga", 0.1667, 0.3333, 0.1068], ["Ga", 0.3333, 0.6667, 0.1068], ["Ga", 0.3333, 0.1667, 0.1068], ["Ga", 0.5, 0.5, 0.1068], ["Ga", 0.6667, 0.8333, 0.1068], ["Ga", 0.5, 0.0, 0.1068], ["Ga", 0.6667, 0.3333, 0.1068], ["Ga", 0.8333, 0.6667, 0.1068], ["Ga", 0.8333, 0.1667, 0.1068], ["N", 0.1667, 0.6667, 0.1199], ["N", 0.3333, 1.0, 0.1199], ["N", 0.1667, 0.1667, 0.1199], ["N", 0.3333, 0.5, 0.1199], ["N", 0.5, 0.8333, 0.1199], ["N", 0.5, 0.3333, 0.1199], ["N", 0.6667, 0.6667, 0.1199], ["N", 0.8333, 1.0, 0.1199], ["N", 0.6667, 0.1667, 0.1199], ["N", 0.8333, 0.5, 0.1199], ["N", 0.0, 0.8333, 0.1199], ["N", 1.0, 0.3333, 0.1199], ["Ga", 0.1667, 0.6667, 0.1602], ["Ga", 0.3333, 1.0, 0.1602], ["Ga", 0.1667, 0.1667, 0.1602], ["Ga", 0.3333, 0.5, 0.1602], ["Ga", 0.5, 0.8333, 0.1602], ["Ga", 0.5, 0.3333, 0.1602], ["Ga", 0.6667, 0.6667, 0.1602], ["Ga", 0.8333, 1.0, 0.1602], ["Ga", 0.6667, 0.1667, 0.1602], ["Ga", 0.8333, 0.5, 0.1602], ["Ga", 0.0, 0.8333, 0.1602], ["Ga", 1.0, 0.3333, 0.1602], ["N", 0.0, 0.5, 0.1733], ["N", 0.1667, 0.8333, 0.1733], ["N", 0.0, 0.0, 0.1733], ["N", 0.1667, 0.3333, 0.1733], ["N", 0.3333, 0.6667, 0.1733], ["N", 0.3333, 0.1667, 0.1733], ["N", 0.5, 0.5, 0.1733], ["N", 0.6667, 0.8333, 0.1733], ["N", 0.5, 0.0, 0.1733], ["N", 0.6667, 0.3333, 0.1733], ["N", 0.8333, 0.6667, 0.1733], ["N", 0.8333, 0.1667, 0.1733], ["Ga", 0.0, 0.5, 0.2136], ["Ga", 0.1667, 0.8333, 0.2136], ["Ga", 0.0, 0.0, 0.2136], ["Ga", 0.1667, 0.3333, 0.2136], ["Ga", 0.3333, 0.6667, 0.2136], ["Ga", 0.3333, 0.1667, 0.2136], ["Ga", 0.5, 0.5, 0.2136], ["Ga", 0.6667, 0.8333, 0.2136], ["Ga", 0.5, 0.0, 0.2136], ["Ga", 0.6667, 0.3333, 0.2136], ["Ga", 0.8333, 0.6667, 0.2136], ["Ga", 0.8333, 0.1667, 0.2136], ["N", 0.1667, 0.6667, 0.2267], ["N", 0.3333, 1.0, 0.2267], ["N", 0.1667, 0.1667, 0.2267], ["N", 0.3333, 0.5, 0.2267], ["N", 0.5, 0.8333, 0.2267], ["N", 0.5, 0.3333, 0.2267], ["N", 0.6667, 0.6667, 0.2267], ["N", 0.8333, 1.0, 0.2267], ["N", 0.6667, 0.1667, 0.2267], ["N", 0.8333, 0.5, 0.2267], ["N", 0.0, 0.8333, 0.2267], ["N", 1.0, 0.3333, 0.2267], ["H", 0.3333, 1.0, 0.2477], ["H", 0.1667, 0.1667, 0.2477], ["H", 0.3333, 0.5, 0.2477], ["H", 0.5, 0.8333, 0.2477], ["H", 0.6667, 0.6667, 0.2477], ["H", 0.6667, 0.1667, 0.2477], ["H", 0.8333, 0.5, 0.2477], ["H", 0.0, 0.8333, 0.2477], ["H", 1.0, 0.3333, 0.2477], ["N", 0.1495, 0.3544, 0.9589], ["Nd", 0.9489, 0.3084, 0.7062], ["Nd", 0.333, 0.3523, 0.7738], ["O", 0.8601, 0.1173, 0.9649], ["Ta", 0.4101, 0.6033, 0.8739], ["O", 0.3668, 0.9354, 0.7363], ["Nd", 0.454, 0.2308, 0.9348], ["N", 0.221, 0.6099, 0.7105], ["O", 0.0256, 0.9576, 0.6193], ["O", 0.1492, 0.1797, 0.7461], ["N", 0.5201, 0.3003, 0.8487], ["O", 0.8766, 0.0988, 0.7389], ["O", 0.2475, 0.7825, 0.9227], ["Nd", 0.7783, 0.1182, 0.6427], ["Ta", 0.424, 0.8434, 0.9403], ["O", 0.5075, 0.7722, 0.6915], ["N", 0.9938, 0.1857, 0.6052], ["N", 0.361, 0.66, 0.7562], ["Nd", 0.6011, 0.5492, 0.8286], ["N", 0.2915, 0.179, 0.6935], ["O", 0.2941, 0.1548, 0.8105], ["Ta", 0.9843, 0.1018, 0.7687], ["N", 0.9181, 0.5142, 0.6958], ["Nd", 0.0574, 0.8161, 0.934], ["N", 0.8245, 0.2673, 0.8385], ["N", 0.8332, 0.6725, 0.6169], ["O", 0.18, 0.7547, 0.7812], ["O", 0.4337, 0.5789, 0.8012], ["O", 0.8002, 0.5115, 0.8291], ["Ta", 0.4837, 0.2105, 0.8145], ["O", 0.5377, 0.382, 0.7935], ["O", 0.5828, 0.324, 0.7146], ["Nd", 0.5761, 0.6318, 0.9349], ["O", 0.7347, 0.1289, 0.6903], ["O", 0.4682, 0.0289, 0.8261], ["O", 0.8947, 0.8057, 0.7146], ["O", 0.5543, 0.381, 0.6642], ["Ta", 0.1071, 0.6703, 0.692], ["O", 0.6107, 0.7439, 0.7373], ["Nd", 0.2596, 0.1969, 0.8625], ["O", 0.0217, 0.4349, 0.8057], ["N", 0.4648, 0.4757, 0.616], ["Nd", 0.2824, 0.8985, 0.6373], ["O", 0.7099, 0.7052, 0.7904], ["O", 0.863, 0.5264, 0.7735], ["O", 0.2195, 0.9544, 0.8711], ["O", 0.9687, 0.6524, 0.8921], ["O", 0.1082, 0.2665, 0.7928], ["O", 0.3499, 0.7372, 0.6155], ["Nd", 0.122, 0.1759, 0.6443], ["O", 0.9925, 0.2795, 0.6654], ["Ta", 0.4957, 0.3306, 0.628], ["Ta", 0.6562, 0.0522, 0.8141], ["Nd", 0.7281, 0.133, 0.9311], ["N", 0.6625, 0.2216, 0.7944], ["Ta", 0.8264, 0.397, 0.8038], ["O", 0.4873, 0.4446, 0.9614], ["O", 0.0878, 0.7259, 0.8356], ["N", 0.4907, 0.0173, 0.9603], ["O", 0.9501, 0.4355, 0.612], ["O", 0.8988, 0.1211, 0.9062], ["O", 0.0785, 0.7326, 0.7305], ["O", 0.687, 0.3282, 0.9637], ["Nd", 0.4791, 0.6645, 0.6453], ["O", 0.6502, 0.9806, 0.8505], ["O", 0.3554, 0.5376, 0.9096], ["N", 0.3365, 0.7094, 0.8593], ["Nd", 0.8618, 0.5106, 0.6428], ["Nd", 0.1327, 0.9741, 0.7212], ["O", 0.8724, 0.3947, 0.9175], ["Ta", 0.8289, 0.8264, 0.635], ["Nd", 0.7446, 0.372, 0.8746], ["Nd", 0.4418, 0.9509, 0.8728], ["O", 0.3814, 0.4943, 0.6822], ["O", 0.5707, 0.1731, 0.9007], ["Nd", 0.8175, 0.9471, 0.8744], ["O", 0.6612, 0.4608, 0.9162], ["N", 0.851, 0.0845, 0.8016], ["Nd", 0.7958, 0.5723, 0.7282], ["O", 0.6561, 0.3291, 0.6137], ["N", 0.5664, 0.8814, 0.9141], ["Ta", 0.5577, 0.7278, 0.7759], ["N", 0.8231, 0.6632, 0.9568], ["O", 0.5039, 0.0252, 0.6524], ["N", 0.33, 0.1553, 0.6191], ["N", 0.6956, 0.8618, 0.617], ["Ta", 0.4128, 0.6172, 0.7169], ["O", 0.0324, 0.164, 0.8514], ["O", 0.3492, 0.4462, 0.8515], ["Ta", 0.8023, 0.4848, 0.9423], ["Nd", 0.7552, 0.8964, 0.7025], ["Ta", 0.0376, 0.7978, 0.8662], ["Nd", 0.2492, 0.6504, 0.8145], ["Ta", 0.974, 0.2419, 0.8237], ["O", 0.7121, 0.725, 0.6655], ["Nd", 0.1437, 0.5093, 0.9309], ["O", 0.8978, 0.0017, 0.6613], ["O", 0.996, 0.5521, 0.9613], ["O", 0.9901, 0.9378, 0.7705], ["Ta", 0.2556, 0.7516, 0.7466], ["O", 0.222, 0.8832, 0.6855], ["O", 0.2716, 0.2021, 0.9102], ["Nd", 0.5029, 0.085, 0.6973], ["O", 0.1063, 0.6691, 0.653], ["O", 0.9071, 0.8186, 0.8441], ["N", 0.5679, 0.8854, 0.7919], ["N", 0.4035, 0.688, 0.9614], ["Nd", 0.0641, 0.1433, 0.9375], ["N", 0.4389, 0.465, 0.732], ["O", 0.6066, 0.682, 0.873], ["Nd", 0.9595, 0.753, 0.7982], ["N", 0.1602, 0.0007, 0.9718], ["O", 0.9846, 0.9021, 0.8988], ["Ta", 0.4405, 0.3583, 0.6988]]}, "structure_after_r2scan": {"lattice_angstrom": [[9.567, 5.524, 0.0], [-9.567, 5.524, 0.0], [0.0, 0.0, 48.642]], "sites_fractional": [["Ga", 0.9948, 0.497, 0.5768], ["Ga", 0.1583, 0.8335, 0.5697], ["Ga", 0.0036, 0.021, 0.5826], ["Ga", 0.1452, 0.3242, 0.5784], ["Ga", 0.3337, 0.6779, 0.5806], ["Ga", 0.3329, 0.1704, 0.5801], ["Ga", 0.4933, 0.5045, 0.5787], ["Ga", 0.6733, 0.8385, 0.5781], ["Ga", 0.5061, 0.0006, 0.5708], ["Ga", 0.6731, 0.3414, 0.5764], ["Ga", 0.8324, 0.6707, 0.5792], ["Ga", 0.8584, 0.1741, 0.5762], ["N", 0.1654, 0.6689, 0.5646], ["N", 0.3353, 0.0014, 0.5653], ["N", 0.1726, 0.1706, 0.5643], ["N", 0.3224, 0.5024, 0.5666], ["N", 0.5032, 0.8334, 0.5634], ["N", 0.5004, 0.3352, 0.5647], ["N", 0.6631, 0.667, 0.5645], ["N", 0.8347, 0.9985, 0.5626], ["N", 0.6758, 0.1706, 0.5661], ["N", 0.8337, 0.5069, 0.5632], ["N", 0.9967, 0.841, 0.564], ["N", 0.001, 0.3432, 0.5599], ["Ga", 0.1666, 0.6642, 0.5236], ["Ga", 0.3335, 0.0022, 0.5227], ["Ga", 0.1662, 0.1664, 0.5246], ["Ga", 0.3306, 0.4993, 0.5253], ["Ga", 0.501, 0.8306, 0.5232], ["Ga", 0.4995, 0.3343, 0.5245], ["Ga", 0.6662, 0.6664, 0.5245], ["Ga", 0.834, 0.9989, 0.5236], ["Ga", 0.6711, 0.1697, 0.5235], ["Ga", 0.834, 0.5021, 0.5237], ["Ga", 0.9957, 0.8345, 0.5238], ["Ga", 0.001, 0.3346, 0.5218], ["N", 0.0, 0.5, 0.5103], ["N", 0.1667, 0.8333, 0.5103], ["N", 0.0, 0.0, 0.5103], ["N", 0.1667, 0.3333, 0.5103], ["N", 0.3333, 0.6667, 0.5103], ["N", 0.3333, 0.1667, 0.5103], ["N", 0.5, 0.5, 0.5103], ["N", 0.6667, 0.8333, 0.5103], ["N", 0.5, 0.0, 0.5103], ["N", 0.6667, 0.3333, 0.5103], ["N", 0.8333, 0.6667, 0.5103], ["N", 0.8333, 0.1667, 0.5103], ["Ga", 0.0, 0.5, 0.47], ["Ga", 0.1667, 0.8333, 0.47], ["Ga", 0.0, 0.0, 0.47], ["Ga", 0.1667, 0.3333, 0.47], ["Ga", 0.3333, 0.6667, 0.47], ["Ga", 0.3333, 0.1667, 0.47], ["Ga", 0.5, 0.5, 0.47], ["Ga", 0.6667, 0.8333, 0.47], ["Ga", 0.5, 0.0, 0.47], ["Ga", 0.6667, 0.3333, 0.47], ["Ga", 0.8333, 0.6667, 0.47], ["Ga", 0.8333, 0.1667, 0.47], ["N", 0.1667, 0.6667, 0.4569], ["N", 0.3333, 1.0, 0.4569], ["N", 0.1667, 0.1667, 0.4569], ["N", 0.3333, 0.5, 0.4569], ["N", 0.5, 0.8333, 0.4569], ["N", 0.5, 0.3333, 0.4569], ["N", 0.6667, 0.6667, 0.4569], ["N", 0.8333, 1.0, 0.4569], ["N", 0.6667, 0.1667, 0.4569], ["N", 0.8333, 0.5, 0.4569], ["N", 0.0, 0.8333, 0.4569], ["N", 1.0, 0.3333, 0.4569], ["Ga", 0.1667, 0.6667, 0.4166], ["Ga", 0.3333, 1.0, 0.4166], ["Ga", 0.1667, 0.1667, 0.4166], ["Ga", 0.3333, 0.5, 0.4166], ["Ga", 0.5, 0.8333, 0.4166], ["Ga", 0.5, 0.3333, 0.4166], ["Ga", 0.6667, 0.6667, 0.4166], ["Ga", 0.8333, 1.0, 0.4166], ["Ga", 0.6667, 0.1667, 0.4166], ["Ga", 0.8333, 0.5, 0.4166], ["Ga", 0.0, 0.8333, 0.4166], ["Ga", 1.0, 0.3333, 0.4166], ["N", 0.0, 0.5, 0.4035], ["N", 0.1667, 0.8333, 0.4035], ["N", 0.0, 0.0, 0.4035], ["N", 0.1667, 0.3333, 0.4035], ["N", 0.3333, 0.6667, 0.4035], ["N", 0.3333, 0.1667, 0.4035], ["N", 0.5, 0.5, 0.4035], ["N", 0.6667, 0.8333, 0.4035], ["N", 0.5, 0.0, 0.4035], ["N", 0.6667, 0.3333, 0.4035], ["N", 0.8333, 0.6667, 0.4035], ["N", 0.8333, 0.1667, 0.4035], ["Ga", 0.0, 0.5, 0.3632], ["Ga", 0.1667, 0.8333, 0.3632], ["Ga", 0.0, 0.0, 0.3632], ["Ga", 0.1667, 0.3333, 0.3632], ["Ga", 0.3333, 0.6667, 0.3632], ["Ga", 0.3333, 0.1667, 0.3632], ["Ga", 0.5, 0.5, 0.3632], ["Ga", 0.6667, 0.8333, 0.3632], ["Ga", 0.5, 0.0, 0.3632], ["Ga", 0.6667, 0.3333, 0.3632], ["Ga", 0.8333, 0.6667, 0.3632], ["Ga", 0.8333, 0.1667, 0.3632], ["N", 0.1667, 0.6667, 0.3501], ["N", 0.3333, 1.0, 0.3501], ["N", 0.1667, 0.1667, 0.3501], ["N", 0.3333, 0.5, 0.3501], ["N", 0.5, 0.8333, 0.3501], ["N", 0.5, 0.3333, 0.3501], ["N", 0.6667, 0.6667, 0.3501], ["N", 0.8333, 1.0, 0.3501], ["N", 0.6667, 0.1667, 0.3501], ["N", 0.8333, 0.5, 0.3501], ["N", 0.0, 0.8333, 0.3501], ["N", 1.0, 0.3333, 0.3501], ["H", 0.3333, 1.0, 0.3291], ["H", 0.1667, 0.1667, 0.3291], ["H", 0.3333, 0.5, 0.3291], ["H", 0.5, 0.8333, 0.3291], ["H", 0.6667, 0.6667, 0.3291], ["H", 0.6667, 0.1667, 0.3291], ["H", 0.8333, 0.5, 0.3291], ["H", 0.0, 0.8333, 0.3291], ["H", 1.0, 0.3333, 0.3291], ["Ga", 0.0022, 0.5043, 0.9993], ["Ga", 0.1686, 0.8453, 0.0011], ["Ga", 0.0089, 0.9948, 0.0003], ["Ga", 0.164, 0.341, 0.9957], ["Ga", 0.3523, 0.6711, 0.9993], ["Ga", 0.3073, 0.1454, 0.9999], ["Ga", 0.4905, 0.4811, 0.998], ["Ga", 0.647, 0.8193, 0.9996], ["Ga", 0.5027, 0.0025, 0.998], ["Ga", 0.6663, 0.3251, 0.0026], ["Ga", 0.8289, 0.6629, 0.9973], ["Ga", 0.8406, 0.1569, 0.9993], ["N", 0.1758, 0.6728, 0.0101], ["N", 0.3375, 0.9999, 0.0141], ["N", 0.1598, 0.1727, 0.0138], ["N", 0.3344, 0.4974, 0.0125], ["N", 0.5007, 0.8416, 0.0155], ["N", 0.4909, 0.3156, 0.0122], ["N", 0.6588, 0.6558, 0.0111], ["N", 0.8301, 0.9823, 0.0122], ["N", 0.6728, 0.1615, 0.0127], ["N", 0.8315, 0.4991, 0.0128], ["N", 0.9935, 0.8223, 0.014], ["N", 0.9978, 0.3356, 0.0123], ["Ga", 0.1688, 0.6679, 0.0523], ["Ga", 0.3352, 0.0007, 0.0538], ["Ga", 0.1659, 0.1688, 0.0534], ["Ga", 0.3329, 0.4987, 0.0526], ["Ga", 0.5004, 0.835, 0.0542], ["Ga", 0.4979, 0.3308, 0.0529], ["Ga", 0.6658, 0.6654, 0.0523], ["Ga", 0.8324, 0.9968, 0.0527], ["Ga", 0.6674, 0.1646, 0.053], ["Ga", 0.8338, 0.5009, 0.0531], ["Ga", 0.9983, 0.8316, 0.0538], ["Ga", 0.0002, 0.3334, 0.0525], ["N", 0.0, 0.5, 0.0666], ["N", 0.1667, 0.8333, 0.0666], ["N", 0.0, 0.0, 0.0666], ["N", 0.1667, 0.3333, 0.0666], ["N", 0.3333, 0.6667, 0.0666], ["N", 0.3333, 0.1667, 0.0666], ["N", 0.5, 0.5, 0.0666], ["N", 0.6667, 0.8333, 0.0666], ["N", 0.5, 0.0, 0.0666], ["N", 0.6667, 0.3333, 0.0666], ["N", 0.8333, 0.6667, 0.0666], ["N", 0.8333, 0.1667, 0.0666], ["Ga", 0.0, 0.5, 0.1068], ["Ga", 0.1667, 0.8333, 0.1068], ["Ga", 0.0, 0.0, 0.1068], ["Ga", 0.1667, 0.3333, 0.1068], ["Ga", 0.3333, 0.6667, 0.1068], ["Ga", 0.3333, 0.1667, 0.1068], ["Ga", 0.5, 0.5, 0.1068], ["Ga", 0.6667, 0.8333, 0.1068], ["Ga", 0.5, 0.0, 0.1068], ["Ga", 0.6667, 0.3333, 0.1068], ["Ga", 0.8333, 0.6667, 0.1068], ["Ga", 0.8333, 0.1667, 0.1068], ["N", 0.1667, 0.6667, 0.1199], ["N", 0.3333, 1.0, 0.1199], ["N", 0.1667, 0.1667, 0.1199], ["N", 0.3333, 0.5, 0.1199], ["N", 0.5, 0.8333, 0.1199], ["N", 0.5, 0.3333, 0.1199], ["N", 0.6667, 0.6667, 0.1199], ["N", 0.8333, 1.0, 0.1199], ["N", 0.6667, 0.1667, 0.1199], ["N", 0.8333, 0.5, 0.1199], ["N", 0.0, 0.8333, 0.1199], ["N", 1.0, 0.3333, 0.1199], ["Ga", 0.1667, 0.6667, 0.1602], ["Ga", 0.3333, 1.0, 0.1602], ["Ga", 0.1667, 0.1667, 0.1602], ["Ga", 0.3333, 0.5, 0.1602], ["Ga", 0.5, 0.8333, 0.1602], ["Ga", 0.5, 0.3333, 0.1602], ["Ga", 0.6667, 0.6667, 0.1602], ["Ga", 0.8333, 1.0, 0.1602], ["Ga", 0.6667, 0.1667, 0.1602], ["Ga", 0.8333, 0.5, 0.1602], ["Ga", 0.0, 0.8333, 0.1602], ["Ga", 1.0, 0.3333, 0.1602], ["N", 0.0, 0.5, 0.1733], ["N", 0.1667, 0.8333, 0.1733], ["N", 0.0, 0.0, 0.1733], ["N", 0.1667, 0.3333, 0.1733], ["N", 0.3333, 0.6667, 0.1733], ["N", 0.3333, 0.1667, 0.1733], ["N", 0.5, 0.5, 0.1733], ["N", 0.6667, 0.8333, 0.1733], ["N", 0.5, 0.0, 0.1733], ["N", 0.6667, 0.3333, 0.1733], ["N", 0.8333, 0.6667, 0.1733], ["N", 0.8333, 0.1667, 0.1733], ["Ga", 0.0, 0.5, 0.2136], ["Ga", 0.1667, 0.8333, 0.2136], ["Ga", 0.0, 0.0, 0.2136], ["Ga", 0.1667, 0.3333, 0.2136], ["Ga", 0.3333, 0.6667, 0.2136], ["Ga", 0.3333, 0.1667, 0.2136], ["Ga", 0.5, 0.5, 0.2136], ["Ga", 0.6667, 0.8333, 0.2136], ["Ga", 0.5, 0.0, 0.2136], ["Ga", 0.6667, 0.3333, 0.2136], ["Ga", 0.8333, 0.6667, 0.2136], ["Ga", 0.8333, 0.1667, 0.2136], ["N", 0.1667, 0.6667, 0.2267], ["N", 0.3333, 1.0, 0.2267], ["N", 0.1667, 0.1667, 0.2267], ["N", 0.3333, 0.5, 0.2267], ["N", 0.5, 0.8333, 0.2267], ["N", 0.5, 0.3333, 0.2267], ["N", 0.6667, 0.6667, 0.2267], ["N", 0.8333, 1.0, 0.2267], ["N", 0.6667, 0.1667, 0.2267], ["N", 0.8333, 0.5, 0.2267], ["N", 0.0, 0.8333, 0.2267], ["N", 1.0, 0.3333, 0.2267], ["H", 0.3333, 1.0, 0.2477], ["H", 0.1667, 0.1667, 0.2477], ["H", 0.3333, 0.5, 0.2477], ["H", 0.5, 0.8333, 0.2477], ["H", 0.6667, 0.6667, 0.2477], ["H", 0.6667, 0.1667, 0.2477], ["H", 0.8333, 0.5, 0.2477], ["H", 0.0, 0.8333, 0.2477], ["H", 1.0, 0.3333, 0.2477], ["N", 0.159, 0.3624, 0.9578], ["Nd", 0.9787, 0.3287, 0.7049], ["Nd", 0.3651, 0.3745, 0.7756], ["O", 0.8682, 0.1193, 0.9639], ["Ta", 0.451, 0.6498, 0.8777], ["O", 0.3948, 0.957, 0.7387], ["Nd", 0.474, 0.2327, 0.9331], ["N", 0.2497, 0.6331, 0.7108], ["O", 0.0324, 0.9672, 0.6188], ["O", 0.2038, 0.1738, 0.7536], ["N", 0.5484, 0.3168, 0.8508], ["O", 0.9422, 0.1362, 0.7376], ["O", 0.2482, 0.7522, 0.9341], ["Nd", 0.7992, 0.1333, 0.6433], ["Ta", 0.4453, 0.833, 0.9408], ["O", 0.5402, 0.8085, 0.6942], ["N", 0.991, 0.1884, 0.6049], ["N", 0.3965, 0.69, 0.7568], ["Nd", 0.6158, 0.5636, 0.8313], ["N", 0.2445, 0.204, 0.6891], ["O", 0.3232, 0.1765, 0.8141], ["Ta", 0.0241, 0.1204, 0.7699], ["N", 0.9444, 0.539, 0.6966], ["Nd", 0.0653, 0.8091, 0.9361], ["N", 0.8711, 0.306, 0.8399], ["N", 0.843, 0.6813, 0.6177], ["O", 0.2035, 0.7753, 0.7819], ["O", 0.4584, 0.6012, 0.8024], ["O", 0.8252, 0.5393, 0.8313], ["Ta", 0.5132, 0.2318, 0.8161], ["O", 0.5634, 0.4019, 0.7954], ["O", 0.5115, 0.2583, 0.7139], ["Nd", 0.5981, 0.6249, 0.936], ["O", 0.7647, 0.1383, 0.693], ["O", 0.5034, 0.05, 0.8245], ["O", 0.9466, 0.8552, 0.7125], ["O", 0.5503, 0.3841, 0.6664], ["Ta", 0.1356, 0.694, 0.6923], ["O", 0.6469, 0.7446, 0.7383], ["Nd", 0.2955, 0.2266, 0.8635], ["O", 0.059, 0.4677, 0.8061], ["N", 0.4755, 0.4921, 0.6176], ["Nd", 0.3165, 0.9254, 0.6382], ["O", 0.7353, 0.7226, 0.7952], ["O", 0.8965, 0.5635, 0.7757], ["O", 0.2625, 0.9806, 0.8735], ["O", 0.0119, 0.6704, 0.8933], ["O", 0.1439, 0.2971, 0.7925], ["O", 0.3648, 0.7543, 0.6158], ["Nd", 0.1287, 0.1837, 0.6449], ["O", 0.0112, 0.3019, 0.6628], ["Ta", 0.506, 0.3458, 0.6296], ["Ta", 0.6973, 0.0785, 0.813], ["Nd", 0.7404, 0.1279, 0.9289], ["N", 0.703, 0.2538, 0.7962], ["Ta", 0.8625, 0.4304, 0.8058], ["O", 0.4954, 0.435, 0.9611], ["O", 0.1241, 0.7506, 0.837], ["N", 0.5033, 0.0105, 0.9583], ["O", 0.9666, 0.4504, 0.6125], ["O", 0.9157, 0.1191, 0.9064], ["O", 0.1115, 0.7644, 0.7296], ["O", 0.6923, 0.3237, 0.9634], ["Nd", 0.5015, 0.6912, 0.6467], ["O", 0.6932, 0.0107, 0.8496], ["O", 0.3731, 0.5822, 0.9128], ["N", 0.3739, 0.7386, 0.8581], ["Nd", 0.8888, 0.5324, 0.6433], ["Nd", 0.1797, 0.0116, 0.7201], ["O", 0.8825, 0.3925, 0.917], ["Ta", 0.8392, 0.8371, 0.6354], ["Nd", 0.7684, 0.3886, 0.8745], ["Nd", 0.4816, 0.9793, 0.8705], ["O", 0.4182, 0.5297, 0.6824], ["O", 0.5959, 0.1829, 0.9003], ["Nd", 0.8524, 0.9619, 0.8723], ["O", 0.6745, 0.4627, 0.916], ["N", 0.8917, 0.1143, 0.8021], ["Nd", 0.864, 0.6406, 0.7304], ["O", 0.6697, 0.3517, 0.615], ["N", 0.567, 0.8803, 0.9099], ["Ta", 0.5928, 0.748, 0.7772], ["N", 0.8289, 0.6601, 0.9568], ["O", 0.5412, 0.0391, 0.6514], ["N", 0.3444, 0.1657, 0.6197], ["N", 0.7039, 0.8661, 0.6169], ["Ta", 0.44, 0.638, 0.718], ["O", 0.0734, 0.1969, 0.8523], ["O", 0.3936, 0.4803, 0.8579], ["Ta", 0.8121, 0.4807, 0.9428], ["Nd", 0.7855, 0.9222, 0.7033], ["Ta", 0.0809, 0.8236, 0.8685], ["Nd", 0.2788, 0.6743, 0.8142], ["Ta", 0.014, 0.2735, 0.8242], ["O", 0.7293, 0.7439, 0.667], ["Nd", 0.1359, 0.5014, 0.9282], ["O", 0.9069, 0.0147, 0.6607], ["O", 0.9988, 0.5438, 0.9611], ["O", 0.9936, 0.9398, 0.7723], ["Ta", 0.2826, 0.7734, 0.7478], ["O", 0.2729, 0.9136, 0.6856], ["O", 0.2937, 0.2223, 0.9108], ["Nd", 0.5291, 0.0671, 0.6987], ["O", 0.1252, 0.7008, 0.6533], ["O", 0.9562, 0.8551, 0.8463], ["N", 0.6155, 0.9166, 0.7897], ["N", 0.4865, 0.7205, 0.9668], ["Nd", 0.0847, 0.1476, 0.9368], ["N", 0.4291, 0.4645, 0.7315], ["O", 0.6482, 0.7133, 0.8736], ["Nd", 0.9834, 0.7742, 0.8022], ["N", 0.1582, 0.0017, 0.9705], ["O", 0.0164, 0.9146, 0.9011], ["Ta", 0.4217, 0.3526, 0.6987]]}, "definitions": "The barrier for holes is the channel's valence edge less the insulator's, and that for electrons is the insulator's conduction edge less the channel's. By our own rule, the glass's valence edge passes over one filled level for every 20 anions, which in oxides usually puts it 0.2 to 0.7 eV under the highest, and with nitrogen can put it further. Its conduction edge passes over up to as many empty levels that are spread over fewer than ten atoms.", "run_times": ["r²SCAN and HSE06 on the channel's crystal in our DFT code (4 atoms): 11 s on 16 vCPUs (Intel Xeon).", "melt, quench and vibrations of the glass with PET-MAD, 6 runs (93 atoms): 1,713 to 1,900 s each on 4 vCPUs (AMD EPYC).", "r²SCAN relaxation of the glass in our DFT code, 6 runs (93 atoms): 199 to 787 s each on 16 vCPUs (AMD EPYC, Intel Xeon).", "levels of the glass in our DFT code, once with HSE06 and twice with dielectric-dependent PBE0, 6 runs (93 atoms): 204 to 430 s each on 16 vCPUs (AMD EPYC, Intel Xeon).", "melt and quench of the insulator on the channel with PET-MAD, 10 runs (282 atoms): 1,299 to 1,952 s each on 16 vCPUs (AMD EPYC).", "r²SCAN relaxation of the stack in our DFT code, 10 runs (372 atoms): 650 to 1,608 s each on 16 vCPUs (AMD EPYC, Intel Xeon)."]}